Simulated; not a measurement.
{"formula": "Mg2Ni3Rh", "space_group": "R-3m", "property": "surface energy and work function", "of": {"face": "(0 0 0 1)", "terminations": ["half a plane of Mg, with Rh at 0.53 Å beneath it as cut", "half a plane of Mg, with 3 Ni at 1.52 Å beneath it as cut"]}, "method": {"name": "r²SCAN on a slab", "program": "dft", "known_error": "In our r²SCAN tests on four faces of Fe and Ni, work functions were 0.25 to 1.0 eV too low, and Fe's mean surface energy matched measurement; other magnets' are untested."}, "notes": ["The slab was started in the crystal's magnetic order, and no other was tried at the face.", "The surface stress is rough: in our test on one face of a metal, it went from 0.8 to 1.9 N/m with the mesh and the thickness.", "The cut leaves half of one plane on each side, and a face that ends in a whole plane can have very different values.", "The cut breaks 38.0 Mg–Ni (2.83 to 2.93 Å), 15.2 Ni–Rh (2.47 Å), 10.1 Mg–Mg (2.95 to 3.05 Å) and 7.6 Mg–Rh (2.81 Å) bonds per nm², for the two new faces together.", "The slab's two sides differ, so its energy and stress are their means, and any pair of numbers is in the order of the terminations.", "The slab is bare and stoichiometric. A learned potential (PET-OMat) chose its cut and starting positions, from which r²SCAN relaxed it, with its middle held. A reconstruction may have been missed, and no other thickness was tried."], "caution": "The crystal's structure or ground state is in some doubt; see the notes after the results.", "values": {"mean_surface_energy_J_per_m2": 1.83, "work_function_eV": [3.98, 3.83], "mean_tensile_surface_stress_averaged_over_directions_N_per_m": 1.4, "outer_atoms_move_out_from_slab_middle_A": [{"Mg": -0.22}, {"Mg": -0.3}]}, "structure": {"cell": {"a": 4.774, "c": 12.324}, "sites": [["Mg", "6c", 0, 0, 0.3762], ["Ni", "9d", 0.5, 0, 0.5], ["Rh", "3a", 0, 0, 0]], "relaxed_in": "r²SCAN", "starting_structure": "a calculated one from the Alexandria database", "slab": {"atoms": 36, "thickness_A": 12.3, "surface_cell": {"a": 4.77, "b": 8.27, "gamma": 90.0}}}, "ground_state": {"method": "r²SCAN", "program": "dft", "energy_above_hull_meV_per_atom": 29, "magnetic_order": "ferromagnetic", "kind_of_order_is_decided_in_this_method": false}, "notes_on_the_results": {"notes": ["Another cut of this face gives 1.77 J/m², as the mean of its two sides.", "The remaining notes are on the crystal's structure and ground state.", "The crystal lies 29 meV per atom above another structure of this formula, one built by analogy with a form of Mg₂Ni₃Al, in space group P6_3/mmc.", "The magnetic order is undecided, since the lowest states are too close to rank with confidence. DFT often gives a metal weak moments that the real one lacks, so this one's may not be real."]}, "run_times": {"this_property": ["The learned potential PET-OMat, first guess at the structure, which DFT may not use (6 atoms): 8 s on 4 vCPUs (AMD EPYC).", "The learned potential PET-OMat, screening and relaxations of candidate slabs, 4 runs (at most 96 atoms): from 35 s (1 face) to 3.0 min (12 faces) on 16 vCPUs, summing to 5.0 min.", "r²SCAN relaxation in a fixed cell, 6 runs (spin-polarised, cell with vacuum, 4 steps): from 20 s (18 atoms, 64 k-points) to 2.2 min (36 atoms, 40 k-points) on 16 vCPUs, summing to 8.1 min.", "r²SCAN single point, 18 runs (spin-polarised): from 29 s (6 atoms, 2,304 k-points) to 2.5 min (36 atoms, 84 k-points, cell with vacuum) on 16 vCPUs (AMD EPYC), summing to 23 min.", "Together these used 9.7 vCPU-hours.", "These runs were for 6 cuts of its faces together."]}}